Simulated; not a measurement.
{"series": "The residual resistivity of amorphous Ti–Al–O with about 40 at.% O", "what_changes": "the share of Al, in place of Ti", "about": "These values are gathered from the members' own records, and the series may have further members that aren't given here. A pair of members is compared in the methods that have both. The methods disagree on it if two put it in opposite orders, each by more than any stated margin, and it's otherwise too close to tell if one is within that margin. Signs are counted likewise. A percentage is null where the mean size is within the margin. Agreement between methods doesn't show that they're right.", "quantities": [{"quantity": "the residual resistivity, in µΩ·cm", "methods_and_checks": ["The Kubo–Greenwood formula on plane-wave DFT in VASP, with our own extrapolation from an added scattering rate η to none, in three glasses of about 140 atoms that a learned potential quenched, with their atoms at rest after relaxations by a learned potential and then PBEsol. The cells' scatter leaves a value unsure by several per cent or more, in all the methods alike, so close members' order is unsure. We haven't tested the size of the glass's cell, or the speed of its quench. This method missed its lab check on glasses. r²SCAN (or PBEsol, for one with moments) was off by a factor of 1.5 on average, where our limit for passing is 1.35, against the measured resistivities of 14 amorphous alloys of transition metals with Si, Al or N. It was too low for 12 of them, and sevenfold too low for the richest in Si. It also put two of Ti with Si in the wrong order, among three pairs that differ only in composition. All were of two elements, only one had N, and none had Cu, Ru, Rh, Ir, B, C, O or two transition metals."], "members": [{"member": "12.1 at.% Al", "note": "Above about 300 µΩ·cm, localisation and the functionals' too small gaps matter, so the true value may be far higher.", "r²SCAN": 326.0, "PBEsol": 297.0, "LDA": 293.0}, {"member": "24.3 at.% Al", "note": "Above about 300 µΩ·cm, localisation and the functionals' too small gaps matter, so the true value may be far higher. Its elements have begun to part, on the scale of the whole cell, so the value may depend on the cell's size. A relaxation stopped early, with forces of up to 0.27 eV/Å and pressures of up to 0.2 GPa.", "r²SCAN": 417.0, "PBEsol": 382.0, "LDA": 376.0}], "agreement": {"margin": 10.0, "all methods": {"on_each_member's_sign": {"agree": 2, "disagree": 0}, "on_each_pair's_order": {"agree": 1, "disagree": 0}}, "PBEsol against r²SCAN": {"on_each_member's_sign": {"agree": 2, "disagree": 0}, "on_each_pair's_order": {"agree": 1, "disagree": 0}, "mean_difference": -32.0, "mean_absolute_difference_as_percent_of_the_mean_size": 8.6, "mean_absolute_difference_in_changes_between_members_as_percent_of_their_mean_size": 6.6}, "LDA against r²SCAN": {"on_each_member's_sign": {"agree": 2, "disagree": 0}, "on_each_pair's_order": {"agree": 1, "disagree": 0}, "mean_difference": -37.0, "mean_absolute_difference_as_percent_of_the_mean_size": 10.0, "mean_absolute_difference_in_changes_between_members_as_percent_of_their_mean_size": 8.8}}}]}